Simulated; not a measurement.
{"material": "amorphous SiO₂/largely crystalline HfO₂ with an oxide layer of 50% Nb and 50% Sc, at 10.9×10¹⁴ cations/cm²", "family": "thinner and thicker dipole layers between amorphous silica and largely crystalline hafnia", "design": {"dopant": "Nb", "codopant": "Sc", "share": 50, "cations": 12}, "added_cations_1e14_per_cm2": {"Nb": 5.44, "Sc": 5.44}, "method": "Learned potentials made this structure. NEP89 quenched the two films, and PET-MAD relaxed them, and then, with every mass set to 25 u, melted the middle of the stack at 5000 K, held it at 3200 K for 4.5 ps, cooled it to 1400 K in 9 ps and then to 100 K, and relaxed it. r²SCAN at 500 eV (PAW, Γ point, dipole correction) then relaxed it for up to 12 steps, towards 0.12 eV/Å. Atoms tagged 0 stayed where the potentials put them, and those tagged 2 moved as one body. The undoped stacks' and crystalline oxides' values were calculated beforehand in the DFT code, with the same PAW files. A threshold shift is the vacuum step of a blank, which is the same stack with a layer of HfO₂, less this stack's. The blank's layer has as many cations as this one. What HSE06 adds to the blank is taken from a blank with eight. No cell was tested for whether bonds still join the silica to the hafnia.", "check_against_measurements": "At this dose the method failed its check. With La, Al and Y, mean shifts from the blank were 0.37 V off, where predicting no shift gives 0.29, though the three came out in the measured order. From the stack with no layer, which wasn't the check's zero, they were 0.20 V off. The measured values were interpolated or scaled from other doses, and the other elements and quantities are unchecked at this one. No measured shift was compared for Nb. Measured with Sc alone, in other stacks: −0.05 V for a whole film of its oxide, with fixed charge taken out (Adachi et al., ECS Transactions 11(4), 157, 2007).", "limits": "There is no silicon channel, gate metal or fixed charge, and the layer was put at the interface by hand. The potentials have no explicit long-range electrostatics. PET-MAD's energies favour large dipoles more than r²SCAN's do, so it probably exaggerates differences between layers. The slab's free faces can set its gap. The melt's height is fixed by an assumed volume for each oxide, which the added thickness mostly repeats.", "note": "This is one small glass. Its step scatters from glass to glass by 0.6 to 1.2 V, depending on the layer, so only the mean of many is a prediction. A state's shares are as the DFT code divides it among the atoms, and another division would give other shares.", "zero_of_the_shifts": "The blank only adds HfO₂ to HfO₂, which should shift nothing, yet its vacuum step lies 0.41 ± 0.05 V from that of the stack with no layer, for an unknown cause. So the zero of these shifts is unsure by about that much, and those from the blank were mostly more negative than the measured ones. This layer's mean shift is negative from the blank and positive from the stack with no layer, so the calculation doesn't show which way it moves a threshold.", "threshold_shift_of_all_cells_V": {"mean": -0.199, "standard_error": 0.065, "cells": 128, "mean_from_the_stack_with_no_layer": 0.211}, "r2SCAN": {"vacuum_step_hafnia_less_silica_eV": -1.711, "slab_gap_eV": 3.454, "highest_filled_state_shares": {"O": 0.94, "Si": 0.0, "Hf": 0.02, "Sc": 0.03, "Nb": 0.01}, "lowest_empty_state_shares": {"O": 0.31, "Si": 0.0, "Hf": 0.05, "Sc": 0.01, "Nb": 0.63}, "threshold_shift_V": 0.353, "largest_force_left_eV_per_angstrom": 0.102, "dopants": {"Nb": {"effective_coordination_number": 4.72, "oxygen_bond_angstrom": 1.933, "share_of_its_oxygens_on_Si": 0.14, "share_of_its_oxygens_on_Hf": 0.72}, "Sc": {"effective_coordination_number": 5.04, "oxygen_bond_angstrom": 2.084, "share_of_its_oxygens_on_Si": 0.33, "share_of_its_oxygens_on_Hf": 0.56}}, "Si_O_Si_bridges": 41, "oxygens_on_one_Si": 14, "O_O_bonds": 0}, "structure_from_the_learned_potentials": {"cell_angstrom": [10.5, 10.5, 31.0], "elements": "O Si O Si O O O Si Si Si Si O O O O O O O Si O O O O O O O O Si Si O O O Si Si Si Si O O O O O Si O Si Si O O Si O O O Si Si Si O O Si O O O O O O O O O O Si Si O O Si O O O O Hf O Hf O Hf O O O O O O O Hf O O O O Hf O Hf Hf Hf Hf Hf O O O O O O O O Hf Hf O O O O O O O O Hf Hf O O Hf O Hf O O Hf O Hf O Hf O O Hf O Hf O Hf Hf O Hf O O O O Sc O Nb O Sc Sc O O O O O O Nb O Nb O Sc O O Nb O O Nb O O Nb O Sc O Sc O O O O", "tags": "111000110111011110001100110111010010110011110001111000000001000001000001122112111111121221121221221122221211112111222112122222222112112122121122111111111111111111111111111111111111", "positions_angstrom": [[8.371, 4.648, 12.552], [5.25, 2.205, 11.076], [6.272, 2.539, 9.858], [8.991, 2.382, 6.595], [5.299, 9.043, 7.494], [9.316, 6.219, 5.509], [2.229, 0.893, 13.502], [8.866, 0.847, 11.952], [4.609, 7.704, 8.077], [1.775, 4.518, 11.701], [4.504, 0.125, 18.393], [1.825, 0.559, 10.864], [9.418, 9.768, 7.856], [10.334, 1.307, 12.327], [6.902, 5.655, 9.866], [2.858, 5.336, 12.612], [4.345, 5.148, 9.784], [3.86, 3.095, 8.382], [1.38, 1.75, 6.954], [6.755, 5.609, 5.501], [1.695, 3.003, 12.182], [4.899, 7.632, 9.665], [10.026, 8.776, 5.508], [5.055, 3.831, 6.242], [5.378, 3.401, 12.097], [8.814, 9.723, 12.095], [8.08, 2.36, 7.948], [5.455, 6.205, 10.25], [9.379, 5.57, 11.735], [8.955, 7.126, 11.927], [10.437, 7.407, 7.706], [7.817, 1.452, 13.101], [5.292, 5.45, 6.175], [2.692, 6.386, 6.526], [2.793, 1.098, 9.681], [8.342, 5.941, 9.134], [5.437, 6.41, 11.879], [9.444, 5.316, 10.108], [0.071, 2.704, 6.867], [8.96, 0.892, 5.89], [1.981, 4.428, 10.071], [1.44, 1.405, 12.217], [0.456, 5.392, 12.143], [9.839, 8.484, 11.744], [9.948, 10.167, 6.358], [8.339, 5.241, 7.694], [8.464, 3.611, 5.676], [7.429, 1.609, 9.232], [8.484, 1.256, 10.42], [0.618, 8.346, 12.69], [5.629, 0.787, 11.814], [4.161, 2.634, 6.86], [5.199, 0.071, 8.009], [8.218, 5.172, 6.075], [0.951, 0.298, 6.355], [2.693, 2.35, 6.188], [10.4, 7.28, 6.076], [2.547, 5.174, 7.619], [3.906, 0.121, 8.987], [10.272, 8.647, 10.151], [8.208, 7.57, 8.975], [5.4, 6.366, 7.542], [3.919, 6.022, 5.491], [6.625, 0.3, 8.716], [1.715, 1.569, 8.517], [3.715, 2.107, 10.579], [4.995, 1.237, 6.883], [9.597, 8.398, 8.706], [3.162, 4.442, 8.946], [3.12, 7.67, 7.42], [1.366, 6.71, 5.674], [5.078, 7.582, 13.026], [5.031, 2.654, 21.745], [1.824, 9.701, 25.504], [1.825, 6.203, 25.509], [3.147, 6.461, 20.754], [9.338, 4.502, 21.458], [1.822, 2.701, 25.505], [7.076, 9.457, 19.765], [10.482, 2.679, 21.748], [4.032, 0.736, 21.353], [0.262, 6.027, 21.799], [0.129, 9.853, 21.841], [7.983, 4.737, 15.865], [2.255, 1.371, 20.638], [4.229, 4.453, 23.495], [7.843, 5.451, 18.662], [9.478, 4.459, 23.494], [2.974, 7.952, 25.08], [1.174, 2.208, 18.17], [2.842, 9.53, 21.786], [9.482, 7.951, 23.495], [8.528, 10.019, 18.039], [2.971, 0.952, 25.077], [6.749, 0.954, 23.692], [10.309, 0.646, 17.771], [0.388, 9.701, 23.975], [5.639, 6.203, 23.979], [4.22, 8.109, 21.344], [1.385, 6.0, 19.948], [9.475, 0.958, 23.492], [1.504, 4.453, 23.69], [9.515, 9.705, 25.443], [9.513, 2.706, 25.445], [5.956, 4.065, 14.617], [9.516, 6.203, 25.451], [3.656, 9.777, 19.54], [5.657, 7.919, 19.9], [2.821, 0.309, 15.288], [8.777, 4.18, 17.534], [6.753, 4.454, 23.689], [10.341, 4.368, 19.675], [7.806, 3.249, 21.104], [5.384, 6.251, 21.889], [4.225, 0.953, 23.495], [7.076, 6.203, 25.508], [4.266, 9.704, 25.453], [2.27, 4.433, 18.657], [4.177, 4.608, 21.388], [8.22, 0.954, 25.077], [5.47, 9.792, 21.739], [4.266, 6.2, 25.448], [8.225, 7.952, 25.079], [1.508, 7.952, 23.689], [2.971, 4.451, 25.079], [7.072, 2.705, 25.506], [6.756, 7.952, 23.691], [5.635, 2.704, 23.979], [7.074, 9.702, 25.505], [9.157, 0.809, 21.443], [8.209, 7.848, 19.653], [5.636, 9.702, 23.98], [1.638, 6.729, 17.994], [7.184, 2.93, 18.246], [0.386, 2.703, 23.976], [8.19, 9.553, 21.518], [8.223, 4.454, 25.078], [1.5, 0.952, 23.688], [1.048, 8.078, 16.633], [0.388, 6.204, 23.979], [2.294, 4.029, 21.022], [6.841, 6.291, 20.107], [4.231, 7.958, 23.498], [4.262, 2.702, 25.447], [6.16, 8.78, 12.999], [9.963, 3.207, 14.377], [7.904, 3.566, 14.063], [7.421, 10.085, 15.101], [0.493, 2.905, 15.799], [9.639, 8.363, 16.095], [1.468, 9.759, 20.237], [6.083, 5.657, 15.893], [5.933, 9.947, 18.081], [7.432, 0.976, 20.218], [9.372, 2.255, 16.9], [5.561, 4.503, 19.919], [5.236, 6.597, 14.308], [1.747, 6.438, 15.457], [6.471, 2.657, 19.857], [0.179, 4.521, 16.841], [2.444, 5.139, 16.87], [4.243, 5.446, 16.8], [9.483, 7.93, 21.343], [3.68, 0.558, 17.108], [8.156, 6.131, 21.565], [6.259, 0.092, 13.492], [3.595, 8.112, 12.887], [4.88, 1.418, 19.459], [7.906, 8.988, 16.502], [10.316, 0.939, 19.786], [1.058, 9.582, 18.014], [1.23, 2.806, 19.92], [2.251, 8.958, 15.321], [1.987, 7.218, 13.504], [4.826, 0.456, 14.498], [4.764, 4.771, 13.223], [0.669, 7.899, 20.14], [6.894, 7.495, 16.561], [0.936, 0.968, 15.94], [2.316, 3.586, 15.698]]}, "structure_after_r2SCAN": {"cell_angstrom": [10.5, 10.5, 31.0], "elements": "O Si O Si O O O Si Si Si Si O O O O O O O Si O O O O O O O O Si Si O O O Si Si Si Si O O O O O Si O Si Si O O Si O O O Si Si Si O O Si O O O O O O O O O O Si Si O O Si O O O O Hf O Hf O Hf O O O O O O O Hf O O O O Hf O Hf Hf Hf Hf Hf O O O O O O O O Hf Hf O O O O O O O O Hf Hf O O Hf O Hf O O Hf O Hf O Hf O O Hf O Hf O Hf Hf O Hf O O O O Sc O Nb O Sc Sc O O O O O O Nb O Nb O Sc O O Nb O O Nb O O Nb O Sc O Sc O O O O", "tags": "111000110111011110001100110111010010110011110001111000000001000001000001122112111111121221121221221122221211112111222112122222222112112122121122111111111111111111111111111111111111", "positions_angstrom": [[8.394, 4.572, 12.487], [5.263, 2.137, 11.071], [6.278, 2.532, 9.862], [8.991, 2.382, 6.595], [5.299, 9.043, 7.494], [9.316, 6.219, 5.509], [2.302, 0.9, 13.43], [8.858, 0.783, 11.913], [4.609, 7.704, 8.077], [1.746, 4.467, 11.68], [4.698, -0.081, 18.192], [1.833, 0.502, 10.826], [9.418, 9.768, 7.856], [10.348, 1.086, 12.352], [6.913, 5.642, 9.867], [2.846, 5.225, 12.608], [4.355, 5.113, 9.778], [3.86, 3.095, 8.382], [1.38, 1.75, 6.954], [6.755, 5.609, 5.501], [1.538, 2.943, 12.088], [4.899, 7.604, 9.668], [10.026, 8.776, 5.508], [5.055, 3.831, 6.242], [5.413, 3.27, 12.158], [8.691, 9.662, 12.038], [8.08, 2.36, 7.948], [5.457, 6.17, 10.238], [9.379, 5.544, 11.708], [8.919, 7.084, 11.919], [10.437, 7.407, 7.706], [7.812, 1.398, 13.043], [5.292, 5.45, 6.175], [2.692, 6.386, 6.526], [2.797, 1.093, 9.67], [8.342, 5.941, 9.134], [5.412, 6.293, 11.867], [9.466, 5.318, 10.082], [0.071, 2.704, 6.867], [8.96, 0.892, 5.89], [1.974, 4.425, 10.057], [1.426, 1.333, 12.17], [0.461, 5.398, 12.122], [9.781, 8.455, 11.733], [9.948, 10.167, 6.358], [8.339, 5.241, 7.694], [8.464, 3.611, 5.676], [7.435, 1.606, 9.228], [8.522, 1.257, 10.392], [0.556, 8.344, 12.686], [5.662, 0.67, 11.702], [4.161, 2.634, 6.86], [5.199, 0.071, 8.009], [8.218, 5.172, 6.075], [0.951, 0.298, 6.355], [2.693, 2.35, 6.188], [10.4, 7.28, 6.076], [2.547, 5.174, 7.619], [3.906, 0.121, 8.987], [10.256, 8.636, 10.158], [8.208, 7.57, 8.975], [5.4, 6.366, 7.542], [3.919, 6.022, 5.491], [6.625, 0.3, 8.716], [1.715, 1.569, 8.517], [3.713, 2.093, 10.592], [4.995, 1.237, 6.883], [9.597, 8.398, 8.706], [3.162, 4.442, 8.946], [3.12, 7.67, 7.42], [1.366, 6.71, 5.674], [5.067, 7.466, 12.997], [5.216, 2.514, 21.534], [2.048, 9.568, 25.323], [2.049, 6.07, 25.327], [3.362, 6.323, 20.534], [9.538, 4.347, 21.289], [2.047, 2.568, 25.324], [7.254, 9.347, 19.696], [10.695, 2.542, 21.584], [4.221, 0.59, 21.166], [0.47, 5.879, 21.626], [0.353, 9.746, 21.656], [8.073, 4.622, 15.747], [2.485, 1.248, 20.39], [4.454, 4.32, 23.314], [7.977, 5.336, 18.476], [9.703, 4.326, 23.312], [3.199, 7.819, 24.899], [1.343, 2.055, 17.938], [3.053, 9.41, 21.608], [9.707, 7.818, 23.314], [8.637, 9.949, 18.012], [3.196, 0.818, 24.896], [6.974, 0.821, 23.51], [10.41, 0.483, 17.61], [0.613, 9.568, 23.794], [5.864, 6.07, 23.798], [4.408, 7.965, 21.152], [1.572, 5.846, 19.79], [9.7, 0.825, 23.311], [1.728, 4.32, 23.509], [9.74, 9.572, 25.262], [9.738, 2.573, 25.263], [5.995, 3.99, 14.605], [9.741, 6.07, 25.269], [3.864, 9.578, 19.351], [5.849, 7.785, 19.73], [2.876, 0.12, 15.149], [8.896, 4.031, 17.376], [6.978, 4.321, 23.508], [10.5, 4.208, 19.496], [7.985, 3.146, 20.935], [5.584, 6.12, 21.712], [4.45, 0.82, 23.313], [7.3, 6.07, 25.326], [4.49, 9.571, 25.271], [2.404, 4.257, 18.485], [4.359, 4.485, 21.208], [8.445, 0.82, 24.895], [5.689, 9.654, 21.539], [4.49, 6.068, 25.267], [8.45, 7.819, 24.898], [1.733, 7.819, 23.508], [3.196, 4.318, 24.898], [7.297, 2.572, 25.325], [6.98, 7.818, 23.509], [5.86, 2.571, 23.797], [7.299, 9.569, 25.324], [9.386, 0.704, 21.272], [8.385, 7.733, 19.522], [5.861, 9.569, 23.798], [1.624, 6.538, 17.834], [7.296, 2.788, 18.08], [0.611, 2.57, 23.794], [8.422, 9.429, 21.378], [8.448, 4.32, 24.897], [1.725, 0.819, 23.507], [1.029, 7.943, 16.52], [0.613, 6.071, 23.798], [2.485, 3.909, 20.835], [7.033, 6.167, 19.953], [4.455, 7.826, 23.316], [4.487, 2.57, 25.266], [6.183, 8.63, 12.927], [9.997, 3.077, 14.252], [7.906, 3.461, 13.978], [7.407, 10.032, 15.034], [0.588, 2.735, 15.609], [9.638, 8.409, 16.091], [1.657, 9.626, 20.039], [6.154, 5.564, 15.847], [6.136, 9.74, 17.85], [7.614, 0.871, 20.133], [9.489, 2.103, 16.762], [5.736, 4.371, 19.751], [5.211, 6.504, 14.29], [1.732, 6.312, 15.321], [6.628, 2.519, 19.713], [0.287, 4.346, 16.674], [2.468, 5.004, 16.673], [4.258, 5.347, 16.651], [9.692, 7.793, 21.172], [3.825, 0.34, 16.932], [8.37, 5.986, 21.39], [6.298, -0.053, 13.365], [3.6, 8.035, 12.813], [5.105, 1.202, 19.252], [7.838, 8.976, 16.475], [10.509, 0.846, 19.604], [1.204, 9.441, 17.872], [1.437, 2.679, 19.675], [2.226, 8.797, 15.159], [1.96, 7.177, 13.421], [4.842, 0.285, 14.337], [4.738, 4.652, 13.246], [0.886, 7.764, 20.007], [6.964, 7.4, 16.458], [1.004, 0.792, 15.781], [2.403, 3.458, 15.493]]}, "run_times": ["melt and quench of 2 cells with the learned potential PET-MAD, 64 runs (180 atoms): 2,268 to 5,567 s each on 4 vCPUs (AMD EPYC, Intel Xeon).", "r²SCAN relaxation, 128 runs (180 atoms): 93 to 1,139 s each on 16 vCPUs (AMD EPYC, Intel Xeon).", "HSE06 single point, 4 runs (180 atoms): 490 to 1,133 s each on 16 vCPUs (AMD EPYC, Intel Xeon)."]}